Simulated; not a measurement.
{"formula": "K2Sb4S7", "space_group": "C2/c", "property": "effective masses", "method": {"name": "r²SCAN+rVV10 without spin–orbit coupling or phonons, as the bare bands' conductivity masses, averaged over each edge's carriers at 300 K", "program": "The DFT code and BoltzTraP2 26.3.1", "known_error": "In our tests against HSE06 with spin–orbit coupling, r²SCAN's mean masses were 8% off for the electrons of 12 semiconductors and 13% off for the holes of nine, which were mostly too light."}, "notes": ["A carrier's mass is the harmonic mean over directions.", "The distance to the next band is the least at one k-point, among the states within 0.1 eV of the edge.", "Spin–orbit coupling on its heavy atoms can change the masses markedly.", "Coordinates of k are in the reciprocal axes of the conventional cell.", "The remaining notes are on the crystal's structure and ground state.", "The gap in r²SCAN+rVV10 is typically 20 to 30% too narrow, by our tests."], "caution": "The crystal's structure or ground state is in some doubt; see the notes after the results.", "values": {"electron_mass_mₑ": 0.72, "electron_masses_by_direction_mₑ": {"along a": 0.35, "along b": 0.8, "normal to the ab plane": 17}, "electron_density_of_states_mass_mₑ": 2.0, "effective_density_of_conduction_states_at_300_K_per_cm3": 6.8e+19, "conduction_bottom_at": "near k = (1, 0, −0.38)", "distance_to_the_next_conduction_band_eV": 0.0, "hole_mass_mₑ": 2.2, "hole_masses_by_direction_mₑ": {"at 8° from c": 1.2, "at 8° from the normal to the bc plane": 2.9, "along b": 5.5}, "hole_density_of_states_mass_mₑ": 3.4, "effective_density_of_valence_states_at_300_K_per_cm3": 1.6e+20, "valence_top_at": "Γ", "distance_to_the_next_valence_band_eV": 0.0}, "structure": {"cell": {"a": 10.029, "b": 7.959, "c": 17.611, "beta": 95.43}, "sites": [["K", "8f", 0.1647, 0.1141, 0.2049], ["Sb", "8f", 0.0059, 0.375, 0.6189], ["Sb", "8f", 0.1722, 0.0273, 0.4675], ["S", "4e", 0, 0.491, 0.25], ["S", "8f", 0.0264, 0.2037, 0.0392], ["S", "8f", 0.1158, 0.1249, 0.8436], ["S", "8f", 0.2274, 0.2477, 0.6293]], "relaxed_in": "r²SCAN+rVV10", "starting_structure": "a measured one from the Crystallography Open Database"}, "ground_state": {"method": "r²SCAN+rVV10", "program": "dft", "energy_above_hull_meV_per_atom": 0, "magnetic_order": "none"}, "notes_on_the_results": {"notes": ["The remaining notes are on the crystal's structure and ground state.", "Learned potentials relaxed some other structures of this formula and put them higher, and DFT didn't calculate them, so one may still be lower."]}, "run_times": {"this_property": ["r²SCAN+rVV10 single point with band energies, 7 runs (26 atoms, 16 k-points): from 13 s (bands at 1 k-point) to 2.4 min (bands at 320 k-points) on 16 vCPUs, summing to 10 min.", "BoltzTraP2, band interpolation and Boltzmann transport (26 atoms, 6 bands, 735 irreducible k-points): 19 s on 4 vCPUs (AMD EPYC).", "Together these used 2.8 vCPU-hours."]}}